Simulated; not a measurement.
{"formula": "Zn2GeSiN4", "space_group": "P2_1", "property": "point defect", "of": {"defect": "P on Si's site"}, "method": {"name": "r²SCAN supercell at one k-point, searched from several starting structures in PBEsol, corrected for its size, and set against HSE06's band edges", "program": "VASP 6.6.1, with our DFT code for the band edges and the permittivity, and pydefect 0.10.1 for the correction"}, "notes": ["Charges from +1 to −1 were calculated, in a supercell of 64 atoms whose images lie 9.7 Å apart. There, at one mean-value k-point, away from Γ, VASP relaxed ten defect structures with PBEsol, and then, with r²SCAN, the best at each charge that the defect held. A relaxation stops, often at its first step in the second functional, once it is predicted to gain under 4 meV more in the first or 8 meV in the second, and that gain is counted. One that runs out of steps may have up to 50 meV left. The size correction (after Kumagai and Oba) uses a static permittivity of 9.3 to 10.1 by axis.", "The remaining notes are on the crystal's structure and ground state.", "The gap in r²SCAN is typically 20 to 30% too narrow, by our tests."], "caution": "Some of these results are doubtful; see the notes after them.", "structure": {"cell": {"a": 5.343, "b": 5.098, "c": 6.342, "beta": 90.25}, "sites": [["Zn", "2a", 0.0787, 0, 0.3721], ["Zn", "2a", 0.4106, 0.5009, 0.8788], ["Ge", "2a", 0.4245, 0.503, 0.3704], ["Si", "2a", 0.0742, -0.0011, 0.8786], ["N", "2a", 0.0573, 0.3423, 0.9035], ["N", "2a", 0.091, 0.4007, 0.3482], ["N", "2a", 0.3864, 0.8991, 0.8603], ["N", "2a", 0.4361, 0.8653, 0.3879]], "relaxed_in": "r²SCAN", "starting_structure": "a calculated one from the Materials Project"}, "values": {"host_band_gap_eV": 4.16, "stable_charges": [1, 0], "transition_levels": [{"charges": "+1/0", "above_valence_band_eV": 4.12, "below_conduction_band_eV": 0.04, "kind": "shallow donor"}], "formation_energy_with_fermi_level_at_valence_band_top_eV": {"+1": -2.17, "0": 1.95}, "formation_energy_with_fermi_level_in_mid_gap_eV": -0.09, "growth_for_these_energies": {"chemical_potentials_from_elements_at_0_K_eV": {"P": -1.26, "Si": -2.52}, "in_equilibrium_with": ["the phases into which the crystal would decompose, in its place", "elemental Ge", "elemental Zn", "solid ZnGeN₂ from the Materials Project", "solid ZnSiN₂ from the Materials Project", "solid Zn₂PN₃ from the Materials Project"]}}, "ground_state": {"method": "r²SCAN", "program": "our DFT code", "energy_above_hull_meV_per_atom": 6, "magnetic_order": "none"}, "notes_on_the_results": {"notes": ["Aligned by the mean electrostatic potential, HSE06's valence-band top lies 0.68 eV below r²SCAN's, and its conduction-band bottom 0.26 eV above r²SCAN's, whose gap is 3.22 eV with the supercell's settings. Unless it is said below, a deep level stays put while those edges move, so its depth changes by that edge's shift.", "The level (+1/0) is shallow: no deeper state of its electron was found by a search that began in PBEsol, and a hydrogen-like model with a calculated band mass of 0.28 free-electron masses binds it by roughly 0.04 eV.", "At a charge of +1, it has 4 N at 1.67 Å, where Si had 4 N at 1.75 Å.", "By these energies the crystal can't form from N₂ at 1000 K and 1 bar (−1.03 eV for N), so, of the growths that its competing phases allow, the one that needs the least of that gas is taken, whether or not it is the best. These energies put the crystal 6 meV per atom above its competing phases of other formulas, which is within the functional's error, so it is taken as level with them, which narrows the chemical potentials' range or fixes them.", "With the Fermi level at the valence-band top, the formation energy is 7.31 eV at a charge of −1. By these runs that charge is never stable, and in a larger cell the defect may not keep it.", "With the Fermi level less than 2.17 eV above the valence-band top its energy is below zero, so it would form until it had pushed the Fermi level back.", "Only the nearest neighbours are listed, so longer bonds may be left out. HSE06 often makes so wide a gap too narrow, by a few tenths of an eV or, in the widest, by over 2 eV, so levels may lie further from one edge or both than is given, and one just inside the true gap may be missed. The edges' error also passes into the formation energies of charged states, and of those with a shallow or localised carrier."], "on_the_method": {"known_error": "Twenty donors' levels were 0.15 eV from measured ones on average, but the seven deeper than 0.1 eV were 0.4 off and the worst 1.4; formation energies were 0.5 eV off for Schottky and Frenkel pairs, nearly all in halides, and a like calculation of neutral oxygen vacancies was 0.8 eV off."}}, "run_times": {"this_property": ["Our DFT code, r²SCAN single point (16 atoms, 54 k-points): 17 s on 4 vCPUs (Intel Xeon Platinum 8259CL).", "Our DFT code, HSE06 single point with band energies (16 atoms, 36 k-points, bands at 3 k-points): 67 s on 16 vCPUs (Intel Xeon).", "Our DFT code, r²SCAN single point with band energies (16 atoms, 108 k-points, bands at 4 k-points): 25 s on 4 vCPUs (Intel Xeon 6975P-C).", "Our DFT code, r²SCAN DFPT Γ-point phonons, permittivity and Born charges with their ground state (16 atoms, 54 k-points, further k-points of its own for the field's response): 1.7 min on 4 vCPUs (Intel Xeon 6975P-C).", "pydefect, finite-size charge corrections, 12 runs: 1 to 3 s each on 4 vCPUs (AMD EPYC), summing to 25 s.", "Its runs, timed or not, include those on the perfect crystal, and any on an element, but not those behind its hull of competing phases."]}}